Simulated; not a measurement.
{"formula": "NiP3O9", "space_group": "P-1", "property": "orbital make-up of the electronic states", "method": {"name": "r²SCAN+U (U = 2.4 eV on Ni), with Löwdin's projections of the states", "program": "our DFT code", "known_error": "In our tests on eleven compounds of Cr to Ni, VASP's U, which acts on other orbitals than our DFT code's, gave the d states 1 to 9 points more of the valence edge, in one made the lowest empty state another band's, and moved the d states' centre up by up to 0.4 eV and the anion's p down by up to 0.6 in the five where those were compared, while another choice of orbitals often changes a share by 10 to 60% of itself."}, "notes": ["Our DFT code projects the states on free atoms' orbitals, made orthogonal by Löwdin's method, and our own script averages over energy, so counts and shares are approximate.", "A shell's centre is the mean energy of the middle 80% of its filled states, over all its element's atoms, and its marks are the means around their 10% and 90% points. Its count includes its share of the bonds, so a formally empty shell has one too.", "Energies are from the valence-band top, and states are counted down to −12 eV. A shell may have gaps between its marks, so its centre is a mean and needn't be a level. Weight in a distant band can pull a mark far out, and the centre too.", "The U lowers the filled states of the shell that it acts on and raises the empty ones, so these figures depend on its size.", "The shares of the highest filled and the lowest empty state are means over any states that are degenerate with them. Those within 0.3 eV can differ, since a flatter band nearby can outweigh that state.", "The rest of the states lies in shells that aren't named, such as most elements' outer s, or in no orbital, as between the atoms. Most metals' empty p shells aren't projected on, so their neighbours' counts and shares take in part of that weight.", "The remaining notes are on the crystal's structure and ground state.", "In our tests on oxides, the gap in r²SCAN with a U missed measured ones by 0.5 eV on average, and was about as often too wide as too narrow.", "r²SCAN+U can choose the wrong magnetic order, or give one to a crystal that really has none."], "caution": "Some of these results are doubtful; see the notes after them.", "structure": {"cell": {"a": 6.522, "b": 6.855, "c": 7.343, "alpha": 103.1, "beta": 93.01, "gamma": 94.6}, "sites": [["Ni", "2i", 0.1472, 0.093, 0.3631], ["P", "2i", 0.142, 0.2191, 0.9616], ["P", "2i", 0.3164, 0.475, 0.7299], ["P", "2i", 0.3378, 0.9064, 0.7079], ["O", "2i", 0.0538, 0.8468, 0.1566], ["O", "2i", 0.1411, 0.2633, 0.1687], ["O", "2i", 0.1631, 0.9185, 0.5692], ["O", "2i", 0.1915, 0.3533, 0.5595], ["O", "2i", 0.2467, 0.4243, 0.917], ["O", "2i", 0.2864, 0.7036, 0.7782], ["O", "2i", 0.3155, 0.0678, 0.8982], ["O", "2i", 0.4626, 0.5665, 0.3063], ["O", "2i", 0.4486, 0.0779, 0.3431]], "relaxed_in": "r²SCAN+U (U = 2.4 eV on Ni)", "starting_structure": "a calculated one from the Alexandria database"}, "values": {"filled_shells": {"Ni 3d": {"electrons_per_atom": 8.1, "centre_eV": -2.06, "lower_mark_eV": -4.9, "upper_mark_eV": -0.3}, "P 3p": {"electrons_per_atom": 1.1, "centre_eV": -5.94, "lower_mark_eV": -10.5, "upper_mark_eV": -1.9}, "O 2p": {"electrons_per_atom": 5.0, "centre_eV": -3.22, "lower_mark_eV": -7.5, "upper_mark_eV": -0.6}}, "shares_within_0.3_eV_of_the_valence_band_top_percent": {"O 2p": 71, "Ni 3d": 26, "P 3p": 1, "the rest": 2}, "shares_within_0.3_eV_of_the_conduction_band_bottom_percent": {"O 2p": 91, "Ni 3d": 6, "P 3p": 1, "the rest": 2}, "shares_of_the_highest_filled_state_percent": {"O 2p": 73, "Ni 3d": 24, "P 3p": 1, "the rest": 2}, "shares_of_the_lowest_empty_state_percent": {"O 2p": 90, "Ni 3d": 7, "P 3p": 1, "the rest": 2}}, "ground_state": {"method": "r²SCAN+U", "program": "our DFT code", "energy_above_hull_meV_per_atom": 99, "magnetic_order": "antiferromagnetic"}, "notes_on_the_results": {"notes": ["What a shell has below the lowest energy that is counted, as in the 2s bands of N, O and F, is left out, so its count can be short. That limit may run through a band here, so the marks and centres of P 3p may depend on it.", "The remaining notes are on the crystal's structure and ground state.", "Another structure of this formula, one from the Materials Project in space group P1, lies 37 meV per atom below the crystal."]}, "run_times": {"this_property": ["Our DFT code, r²SCAN+U single point with density of states (52 atoms, 4×4×4 k-mesh, 392-point k-mesh for the density of states, spin-polarised): 13 min on 16 vCPUs (Intel Xeon)."]}}